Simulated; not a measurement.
{"formula": "Ca2LaNbO6", "space_group": "Pc", "property": "doping limits", "method": {"name": "r²SCAN supercells of the charged native defects, at one k-point, corrected for their size, and set against HSE06's band edges", "program": "VASP 6.6.1, with our DFT code for the band edges and the permittivity, and pydefect 0.10.1 for the correction", "known_error": "Where two crystals' limits differed by 0.75 eV or more, the one with the lower value had reached the higher measured carrier density in 26 of 26 p-type pairs, mostly against three oxides, and 36 of 47 n-type ones, and in wide gaps the limits can be too hopeful by 0.7 eV or more."}, "notes": ["A limit is the Fermi level at which the first of these native defects costs nothing, and says nothing of whether a dopant dissolves or is shallow.", "Aligned by the mean electrostatic potential, HSE06's valence-band top lies 0.72 eV below r²SCAN's, and its conduction-band bottom 0.42 eV above r²SCAN's, whose gap is 3.96 eV with the supercell's settings. HSE06 can make a gap this wide too narrow, and both limits too hopeful. In our tests the limits were up to 0.7 eV too hopeful in main-group oxides and nitrides, and the gaps fell shortest in salts, while those of titanates and a tantalate were about right. The chemical potentials are bounded by the crystal's competing phases, calculated in our DFT code with r²SCAN at 0 K, and by O₂ at 1000 K and 1 bar, with free energies from CODATA and the NIST-JANAF tables. Any lower form of its own formula is ignored.", "The remaining notes are on the crystal's structure and ground state.", "In a wide-gap oxide of Ti, V, Nb, Ta, Mo or W, the gap in r²SCAN is typically 0 to 15% below the measured edge of absorption, by our tests."], "values": {"host_band_gap_eV": 5.1, "p_type_limit_above_valence_band_eV": 2.25, "n_type_limit_below_conduction_band_eV": 1.03, "growth_for_these_limits": "the best for each doping"}, "structure": {"cell": {"a": 5.658, "b": 5.903, "c": 9.924, "beta": 124.66}, "sites": [["Ca", "2a", 0, 0.1942, 0], ["Ca", "2a", 0.2284, 0.2478, 0.7461], ["La", "2a", 0.461, 0.3036, 0.4913], ["Nb", "2a", 0.7265, 0.2474, 0.2437], ["O", "2a", 0.0674, 0.0676, 0.2998], ["O", "2a", 0.3893, 0.4273, 0.1934], ["O", "2a", 0.4823, 0.0314, 0.6762], ["O", "2a", 0.617, 0.2978, 0.0165], ["O", "2a", 0.8454, 0.1949, 0.4751], ["O", "2a", 0.9694, 0.4706, 0.8139]], "relaxed_in": "r²SCAN", "starting_structure": "a guess, made by putting other elements into another crystal's structure, and relaxing or resizing it with learned potentials"}, "ground_state": {"method": "r²SCAN", "program": "our DFT code", "energy_above_hull_meV_per_atom": 0, "magnetic_order": "none"}, "notes_on_the_results": {"notes": ["The limits are from vacancies of Ca, La, Nb and O; interstitial Ca, La, Nb and O; the antisites O on Ca, O on La, O on Nb, Ca on O, La on O, La on Ca, Nb on O, Nb on Ca, Nb on La, Ca on La, Ca on Nb and La on Nb. Of the sites of O, only three were calculated. Net charges are in brackets, with any spin. With its electrons paired, each is taken at its usual charges, or, if it has none, at growing charges of both signs, up to one that is too great for it, and beyond 4 only as far as its ions' full charges lead. Unpaired electrons are tried where one of those states has a level for them. A listed state needn't be the defect's stable one anywhere in the gap, and at a high charge may include carriers that the host traps beside it. The supercell has 80 atoms, and its images lie 11.3 Å apart. There, at one mean-value k-point, away from Γ, VASP relaxed 164 defect structures with PBEsol, and then, with r²SCAN, each defect's best at each charge that it held. A relaxation stops, often at its first step in the second functional, once it is predicted to gain under 4 meV more in the first or 8 meV in the second, and that gain is counted. One that runs out of steps may have up to 50 meV left. The size correction (after Kumagai and Oba) uses a static permittivity of 25 to 46 by axis.", "p-type limit: 2.25 eV, counted from the valence-band top into the gap. With the Fermi level there, La on Ca (+) costs nothing. This is in the growth that favours p-type doping most, with chemical potentials, counted from the elements at 0 K, of −5.34 eV for Ca, −7.70 eV for La, −8.70 eV for Nb and −1.10 eV for O, in equilibrium with O₂ gas at 1000 K and 1 bar, solid CaO from the Materials Project and solid Ca₄Nb₂O₉ from the Materials Project.", "In that growth, with the Fermi level at the valence-band top, the formation energies, in the order in which the donors would pin it, are −2.25 eV for La on Ca (+), −5.45 eV for Nb on Ca (3+), −2.21 eV for the O vacancy (2+), −1.76 eV for Nb on La (2+), −2.45 eV for Nb on La (3+, spin 1/2), −1.46 eV for Nb on Ca (2+, spin 1/2), −3.57 eV for La on O (5+), −3.53 eV for interstitial Nb (5+), −4.52 eV for Nb on O (7+), −1.59 eV for Ca on O (4+), −2.00 eV for Nb on O (6+, spin 1/2), −0.88 eV for interstitial Nb (4+, spin 1/2), −0.21 eV for interstitial Ca (2+), −0.19 eV for interstitial La (3+), 0.66 eV for Nb on O (5+), 1.76 eV for La on O (4+, spin 1/2), 1.66 eV for Ca on O (3+, spin 1/2), 3.36 eV for Nb on O (4+, spin 1/2), 2.91 eV for O on Ca (2+), 4.96 eV for La on O (3+), 2.13 eV for Nb on La (+, spin 1/2), 6.64 eV for Nb on O (3+), 5.32 eV for Ca on O (2+), 5.33 eV for O on Nb (2+, spin 1/2), 3.49 eV for O on Ca (+, spin 1/2), 4.30 eV for O on La (+), 8.77 eV for La on O (2+, spin 1/2), 10.22 eV for Nb on O (2+, spin 1/2), 7.51 eV for O on Nb (+, spin 1), 9.51 eV for Ca on O (+, spin 1/2), 13.00 eV for La on O (+) and 14.18 eV for Nb on O (+). For a lower form of Nb on O (7+) there is only a rough estimate from PBEsol, by which it would pin the Fermi level later. La on Ca (+) has 8 O at 2.37 to 2.83 Å, where Ca had 8 O at 2.35 to 3.02 Å.", "n-type limit: 1.03 eV, counted from the conduction-band bottom into the gap. With the Fermi level there, Ca on La (−) costs nothing. This is in the growth that favours n-type doping most, with chemical potentials, counted from the elements at 0 K, of −1.94 eV for Ca, −2.53 eV for La, −0.28 eV for Nb and −4.50 eV for O, in equilibrium with solid CaO from the Materials Project, solid La₃NbO₇ from the Materials Project and solid CaNb₂O₄ from the Materials Project.", "In that growth, with the Fermi level at the conduction-band bottom, the formation energies, in the order in which the acceptors would pin it, are −1.03 eV for Ca on La (−), −1.61 eV for the La vacancy (3−), −0.86 eV for the Ca vacancy (2−), −0.96 eV for Ca on Nb (3−), −1.34 eV for the Nb vacancy (5−), −0.91 eV for O on La (5−), 0.14 eV for interstitial O (2−), 0.49 eV for O on Ca (4−), 0.36 eV for La on Nb (2−), 1.95 eV for O on Nb (7−), 1.43 eV for O on La (4−, spin 1/2), 1.74 eV for the Nb vacancy (4−, spin 1/2), 3.83 eV for O on Nb (6−, spin 1/2), 3.92 eV for O on Nb (5−), 2.69 eV for O on Ca (3−, spin 1/2), 3.38 eV for O on La (3−), 2.70 eV for Ca on Nb (2−, spin 1/2), 6.83 eV for O on Nb (4−, spin 1/2), 4.48 eV for O on Ca (2−), 2.93 eV for interstitial O (−, spin 1/2), 8.92 eV for La on O (3−), 9.72 eV for O on Nb (3−), 6.55 eV for O on La (2−, spin 1/2), 3.85 eV for La on Nb (−, spin 1/2), 9.07 eV for La on O (2−, spin 1/2), 6.04 eV for Nb on O (−), 12.59 eV for O on Nb (2−, spin 1/2), 9.31 eV for La on O (−), 9.48 eV for O on La (−) and 16.31 eV for O on Nb (−, spin 1). For a lower form of O on Ca (4−) there is only a rough estimate from PBEsol, by which it would pin the Fermi level later. Ca on La (−) has 7 O at 2.30 to 2.94 Å, where La had 7 O at 2.36 to 2.84 Å.", "Interstitial Ca (3+), O on Ca (4+), O on Ca (3+), O on La (3+), O on La (2+) and O on Nb (3+) are left out, since each doesn't hold that charge here, and takes electrons from the valence band or from distant atoms. Ca on O (2−), Ca on O (−), Nb on O (3−) and Nb on O (2−) are left out, since each doesn't hold that charge here, and gives electrons to the conduction band or to distant atoms. Whether a defect holds a charge was tested only in PBEsol or r²SCAN, so a state that is left out might be held with the Fermi level between r²SCAN's band edge and HSE06's. A hole or an electron in a wide orbital that is made of a band's own states is taken to move with that band's edge from r²SCAN to HSE06. The formation energies above include that change, which is 0.85 eV for La on O (−), 0.85 eV for La on O (3−) and 0.85 eV for La on O (2−, spin 1/2)."]}, "run_times": {"this_property": ["Our DFT code, r²SCAN single point (20 atoms, 36 k-points): 14 s on 4 vCPUs (AMD EPYC).", "Our DFT code, HSE06 single point with band energies (20 atoms, 24 k-points, bands at 3 k-points): 99 s on 16 vCPUs (AMD EPYC).", "Our DFT code, r²SCAN single point with band energies (20 atoms, 80 k-points, bands at 4 k-points): 27 s on 4 vCPUs (AMD EPYC).", "Our DFT code, r²SCAN DFPT Γ-point phonons, permittivity and Born charges with their ground state (20 atoms, 36 k-points, further k-points of its own for the field's response): 48 s on 16 vCPUs (AMD EPYC).", "pydefect, finite-size charge corrections, 229 runs: 2 to 5 s each on 4 vCPUs, summing to 12 min.", "Its runs, timed or not, include those on the perfect crystal, and any on an element, but not those behind its hull of competing phases."]}}